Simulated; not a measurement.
{"formula": "Ba2PtAg", "space_group": "Amm2", "property": "orbital make-up of the electronic states", "method": {"name": "r²SCAN, with Löwdin's projections of the states", "program": "our DFT code", "known_error": "In our tests on 61 crystals, our DFT code and VASP agreed within 0.05 eV on a centre and 1 point on a share nine times in ten, but another choice of orbitals often changes a share by 10 to 60% of itself, and typically moves a centre by 0.1 eV, or by 0.3 for an early metal's d and 0.7 for a metal's p."}, "notes": ["Our DFT code projects the states on free atoms' orbitals, made orthogonal by Löwdin's method, and our own script averages over energy, so counts and shares are approximate.", "A shell's centre is the mean energy of the middle 80% of its filled states, over all its element's atoms, and its marks are the means around their 10% and 90% points. Its count includes its share of the bonds, so a formally empty shell has one too.", "Energies are from the Fermi level, and states are counted down to −12 eV, or −17 for Ba 5p. A shell may have gaps between its marks, so its centre is a mean and needn't be a level. Weight in a distant band can pull a mark far out, and the centre too.", "Densities of states are of both spins, and are converged to about 5%, except beside narrow peaks and in dips. Those at the Fermi level are averaged over about 0.1 eV, so beside a steep edge they take in its tail.", "The rest of the states lies in shells that aren't named, such as most elements' outer s, or in no orbital, as between the atoms. Most metals' empty p shells aren't projected on, so their neighbours' counts and shares take in part of that weight.", "The empty d shell of Ba is projected on for the shares, and not for the counts.", "The d shell of Ba is wide enough to take in part of the neighbours' states, so its weight at the Fermi level can be too high.", "These states are calculated without spin–orbit coupling, which would split Ba 5p and Pt 5d."], "structure": {"cell": {"a": 4.765, "b": 4.515, "c": 12.037}, "sites": [["Ba", "2a", 0, 0, 0], ["Ba", "2b", 0.5, 0, 0.2756], ["Pt", "2a", 0, 0, 0.7121], ["Ag", "2b", 0.5, 0, 0.5722]], "relaxed_in": "r²SCAN", "starting_structure": "a calculated one, made by putting other elements into a structure from the Materials Project or the Crystallography Open Database and relaxing it with the learned potential PET-OMat"}, "values": {"filled_shells": {"Ba 5p": {"electrons_per_atom": 6.0, "centre_eV": -14.2, "lower_mark_eV": -14.5, "upper_mark_eV": -14.0}, "Pt 5d": {"electrons_per_atom": 9.5, "centre_eV": -2.57, "lower_mark_eV": -3.3, "upper_mark_eV": -2.1}, "Ag 4d": {"electrons_per_atom": 9.9, "centre_eV": -5.2, "lower_mark_eV": -5.4, "upper_mark_eV": -4.7}}, "states_at_the_fermi_level_per_eV_per_atom": 0.59, "mean_states_per_eV_per_atom_in_ranges_from_the_fermi_level": {"−1.5 to 0 eV": 0.32, "−0.3 to 0 eV": 0.45, "0 to 0.3 eV": 0.73, "0 to 1.5 eV": 0.96}, "shares_at_the_fermi_level_percent": {"Ba 5d": 61, "Pt 5d": 5, "Ag 4d": 1, "the rest": 33}, "states_at_the_fermi_level_per_eV_per_atom_of_its_element": {"Ba 5d": 0.72, "Pt 5d": 0.13, "Ag 4d": 0.023}}, "ground_state": {"method": "r²SCAN", "program": "our DFT code", "energy_above_hull_meV_per_atom": 39, "magnetic_order": "none"}, "notes_on_the_results": {"notes": ["Within 1.5 eV of the Fermi level the density of states, per eV and atom and averaged over about 0.1 eV, is highest (1.37) at the upper end of that range. Within 1.5 eV of the Fermi level it is lowest (0.026) at −1.00 eV.", "The remaining notes are on the crystal's structure and ground state.", "Another structure of this formula, one from Alexandria in space group P2_1/m, lies 15 meV per atom below the crystal."]}, "run_times": {"this_property": ["Our DFT code, r²SCAN single point with density of states, 2 runs (4 atoms, 648 k-points, 3,584-point k-mesh for the density of states): 50 to 56 s each on 16 vCPUs.", "Of these, the runs added for the analysis of the shells (methods run: r²SCAN) used 13 vCPU-minutes.", "Of these, the runs added for the analysis of the Fermi level (methods run: r²SCAN) used 15 vCPU-minutes.", "A calculation may also rest on runs that weren't added for it."]}}